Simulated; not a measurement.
{"series": "Ru(cymene)(chd)* + O* → Ru(cyclo[CH2CHCHCHCHCH])(cymene)* + OH* (cymene is p-cymene, C10H14) (chd is 1,3-cyclohexadiene, C6H8) on Ru(10-15)", "what_changes": "the layer that covers the face", "about": "These values are gathered from the members' own records, and the series may have further members that aren't given here. A pair of members is compared in the methods that have both. The methods disagree on it if two put it in opposite orders, each by more than any stated margin, and it's otherwise too close to tell if one is within that margin. Signs are counted likewise. A percentage is null where the mean size is within the margin. Agreement between methods doesn't show that they're right.", "quantities": [{"quantity": "the top above the reactants, in eV", "methods_and_checks": ["Plane-wave PAW DFT. rev-vdW-DF2 made the structures and vibrations, from starts that learned potentials proposed, and r²SCAN+rVV10, optB88-vdW and RPBE are single points on those structures. optB88-vdW is close kin to rev-vdW-DF2, so their agreement shows little. RPBE has no dispersion, so it binds large fragments too weakly, to the slab and to each other. A star marks what is adsorbed. Energies are electronic, with no zero-point energy unless they say so. PET-MAD ran with D3 dispersion. A covered cell keeps its whole layer, and no barrier to getting through that is counted. Against 15 barriers of small molecules on Ru, Rh, Ir and NiAl, derived from measurements (three are those of functionals that match molecular beams, one of them RPBE), the mean absolute error was 0.41 eV (46% of the mean size) in rev-vdW-DF2, 0.50 (55%) in r²SCAN+rVV10, 0.35 (39%) in optB88-vdW and 0.16 (18%) in RPBE. On average rev-vdW-DF2 put the 7 from the gas 0.56 eV (77%) too low, the 5 splittings on the surface 0.29 eV (31%) too low and the 3 recombinations 0.28 eV (22%) too high. In rev-vdW-DF2, 29 differences between them of over 0.2 eV (0.87 on average) were 58% off, and 86% had the right sign. So rev-vdW-DF2 missed our pass mark (0.2 eV and 25%, with differences under 50% off and 85% right in sign). RPBE met it. Trends between faces are barely tested. No measured case had a halogen, a precursor or a large ligand, or was on Mo or a silicide. That check is of clean faces. Among spectators only two values were checked, water's binding among O on Ru and CO's barrier to burning among O on Rh (with 0.44 of a layer, against the measured 0.5), and the mean absolute error was 0.18 eV (20% of the mean size) in rev-vdW-DF2, 0.33 (37%) in r²SCAN+rVV10, 0.18 (21%) in optB88-vdW and 0.27 (30%) in RPBE. These are too few for a pass."], "members": [{"member": "none", "rev-vdW-DF2": 1.33, "r²SCAN+rVV10": 1.36, "optB88-vdW": 1.41, "RPBE": 1.5}, {"member": "O*, 10 in the cell, or 5.9 a nm²", "note": "Its own record lists doubts. ", "rev-vdW-DF2": 1.53, "r²SCAN+rVV10": 1.4, "optB88-vdW": 1.59, "RPBE": 1.75}], "agreement": {"margin": 0.05, "all methods but RPBE": {"on_each_member's_sign": {"agree": 2, "disagree": 0}, "on_each_pair's_order": {"agree": 0, "disagree": 0, "too_close_to_tell": 1}}, "all methods": {"on_each_member's_sign": {"agree": 2, "disagree": 0}, "on_each_pair's_order": {"agree": 0, "disagree": 0, "too_close_to_tell": 1}}, "r²SCAN+rVV10 against rev-vdW-DF2": {"on_each_member's_sign": {"agree": 2, "disagree": 0}, "on_each_pair's_order": {"agree": 0, "disagree": 0, "too_close_to_tell": 1}, "mean_difference": -0.05, "mean_absolute_difference_as_percent_of_the_mean_size": 5.6, "mean_absolute_difference_in_changes_between_members_as_percent_of_their_mean_size": 80.0}, "optB88-vdW against rev-vdW-DF2": {"on_each_member's_sign": {"agree": 2, "disagree": 0}, "on_each_pair's_order": {"agree": 1, "disagree": 0}, "mean_difference": 0.07, "mean_absolute_difference_as_percent_of_the_mean_size": 4.9, "mean_absolute_difference_in_changes_between_members_as_percent_of_their_mean_size": 10.0}, "RPBE against rev-vdW-DF2": {"on_each_member's_sign": {"agree": 2, "disagree": 0}, "on_each_pair's_order": {"agree": 1, "disagree": 0}, "mean_difference": 0.195, "mean_absolute_difference_as_percent_of_the_mean_size": 13.6, "mean_absolute_difference_in_changes_between_members_as_percent_of_their_mean_size": 25.0}}}]}